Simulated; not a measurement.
{"formula": "V3Ni5", "space_group": "Cmmm", "property": "magnetocrystalline anisotropy and orbital moments", "method": {"name": "r²SCAN with spin–orbit coupling, in the projected form, by second variation, summed by tetrahedra", "program": "dft", "known_error": "On 20 ferromagnetic metals in our tests, given their measured structures and orders, it had the measured easy direction for 16 and the anisotropy constant within a factor of two for 10, but another order can reverse its sign. r²SCAN has no unique form for spins that can tilt. On 60 random magnets with small cells, in the DFT code but with smearing, older PAW data and coarser k-meshes, the spin–orbit part in its multicollinear form, which we trust less, differed from the projected form's by a median of 21%, and had the other sign for 6. In the projected form, second variation came within 10% of self-consistent runs for 56 of the 58 of those that had both."}, "notes": ["The anisotropy is for 0 K, and includes the dipolar energy. We haven't tested the orbital moments against measurements.", "The remaining notes are on the crystal's structure and ground state.", "r²SCAN can give a metal moments that are too large, or that the real one lacks, and can choose the wrong order."], "caution": "Some of these results are doubtful; see the notes after them.", "structure": {"cell": {"a": 7.218, "b": 7.266, "c": 3.46}, "sites": [["V", "2a", 0, 0, 0], ["V", "4h", 0.2553, 0, 0.5], ["Ni", "2b", 0.5, 0, 0], ["Ni", "4e", 0.25, 0.25, 0], ["Ni", "4j", 0, 0.2525, 0.5]], "relaxed_in": "r²SCAN", "starting_structure": "a calculated one from the Alexandria database"}, "values": {"anisotropy_constant_MJ_per_m3": 0.0038, "anisotropy_energy_meV_per_magnetic_atom": 0.0011, "easy_axis": "c", "hard_axis": "b", "direction_is_clear_of_the_k_point_error": false, "orbital_moments_μB": {"spins along c": {"V2": -0.003, "Ni3": 0.018}, "spins along a": {"V2": -0.008, "Ni3": 0.017}}}, "ground_state": {"method": "r²SCAN", "program": "dft", "energy_above_hull_meV_per_atom": 67, "magnetic_order": "antiferromagnetic", "kind_of_order_is_decided_in_this_method": false}, "notes_on_the_results": {"notes": ["In the calculated order, spins are opposed in all of the V2–V2 pairs at 3.46 Å and in none at 3.53 Å. An element's sites are numbered as they come in the structure. The real crystal's pattern can be another.", "Spin–orbit coupling is added to the collinear state by second variation. In r²SCAN the spin moments within atomic spheres are V2 ±0.85, Ni3 ±0.34 μB. The magnetic atoms are taken to be those of V2.", "The easiest direction comes out as c. Spins along a cost 0.0011 meV per magnetic atom more, and along b, the hardest, 0.0078. The barrier between the first two is K = 0.0038 MJ/m³, to within about 0.0075 from the k-points and how they are summed. K is too near its error, so which direction is easier isn't settled.", "In meV per magnetic atom, the energy along a less that along c is made of +0.0050 from spin–orbit coupling in second variation with smearing, +0.0005 from removing the smearing and −0.0044 from the dipolar fields between the atoms (without a sample's shape). Half the change in each element's spin–orbit energy is V −0.0230, Ni +0.0263. That splits what two elements cause together equally between them, and would add up to the first part if second order were exact.", "Orbital moments are means over a site's atoms, projected on orthogonalised (Löwdin) atomic orbitals, in second variation, and positive where parallel to the atom's spin.", "The elements' parts nearly cancel, so second variation may be far off a self-consistent result.", "The dipolar part is summed over the spin density of the run without spin–orbit coupling. It leaves out each atom's field on itself, taking an atom to be all the points that lie nearest to it. With touching spheres as the atoms, it would be −0.0043 meV per magnetic atom, in place of −0.0044.", "In its projected form, r²SCAN sees the spin density only along the direction that is being tested, so a tilt of the spins away from that direction has no exchange field.", "The finest k-mesh has 1,728 points. The directions' energies are summed on it by tetrahedra, which have no smearing but converge more slowly with the k-mesh. The density, the spin and orbital moments and the elements' shares have a Gaussian smearing of 0.1 eV. The PAW data and the cutoff, of 528 eV, are the defaults of the DFT code."]}, "run_times": {"this_property": ["r²SCAN single point (16 atoms, 6×6×6 k-mesh, spin-polarised): 24 s on 8 vCPUs (Intel Xeon).", "NumPy and SciPy, dipolar sum over the spin density: 5 s on 8 vCPUs (Intel Xeon).", "r²SCAN single point with force-theorem magnetic anisotropy, continued from the converged state (16 atoms, 6×6×6 k-mesh, 12×12×12 k-mesh for the non-self-consistent bands, spin-polarised): 4.6 min on 8 vCPUs (Intel Xeon).", "Together these used 40 vCPU-minutes."]}}